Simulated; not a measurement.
{"formula": "Au8Zn2Si", "space_group": "Immm", "property": "Mössbauer parameters", "of": {"nucleus": "197Au"}, "method": {"name": "r²SCAN", "program": "dft", "known_error": "Those of linear gold(I) were 11 to 38% too small, and those of square-planar gold(III) up to 1.9 mm/s off, most of all where the measured one is near zero."}, "notes": ["Spin–orbit coupling is left out, which can move the gradients at and beside Au. In our tests it moved some heavy elements' by next to nothing, and Bi's in Bi₂Se₃ by over half.", "Where the asymmetry is near 1, the signs and Vzz's axis say little."], "caution": "Some of these results are doubtful; see the notes after them.", "values": {"sites": {"Au1": {"isomer_shift_mm_per_s": null, "quadrupole_splitting_mm_per_s": 1.3, "Vzz_1e21_V_per_m2": 12.1, "asymmetry": 0.33, "Vzz_axis": "along b (towards a neighbouring Au)"}, "Au2": {"isomer_shift_mm_per_s": null, "quadrupole_splitting_mm_per_s": 0.3, "Vzz_1e21_V_per_m2": 2.54, "asymmetry": 0.82, "Vzz_axis": "along b (towards a neighbouring Zn)"}, "Au3": {"isomer_shift_mm_per_s": null, "quadrupole_splitting_mm_per_s": 1.05, "Vzz_1e21_V_per_m2": 9.66, "asymmetry": 0.36, "Vzz_axis": "at 81° to its shortest bond (to Si)"}}}, "structure": {"cell": {"a": 4.401, "b": 6.126, "c": 13.93}, "sites": [["Au", "4g", 0, 0.2545, 0], ["Au", "4i", 0, 0, 0.196], ["Au", "8l", 0, 0.2356, 0.3673], ["Zn", "4j", 0.5, 0, 0.3213], ["Si", "2b", 0, 0.5, 0.5]], "relaxed_in": "r²SCAN", "starting_structure": "a calculated one from the Alexandria database"}, "ground_state": {"method": "r²SCAN", "program": "dft", "energy_above_hull_meV_per_atom": 42, "magnetic_order": "none"}, "notes_on_the_results": {"notes": ["The parameters are for atoms at rest. Velocities are for the γ ray of 77.3 keV. The splitting has the sign of eQVzz, for the ground level's tabulated quadrupole moment Q of +547 mb (Stone, IAEA, INDC(NDS)-0833, 2021). A site's number counts its element's sites in the structure's order.", "At Au1 the isomer shift comes out as +0.72 mm/s.", "At Au2 the isomer shift comes out as +0.24 mm/s.", "At Au2, a coarser mesh of k-points changes the quadrupole splitting by 0.06 mm/s.", "At Au3 the isomer shift comes out as +1.48 mm/s.", "By Löwdin's projections in the DFT code, Au1's d orbitals hold 9.73 electrons, and dxy + dx²−y² − (dxz + dyz)/2 − dz² is −0.03, with z along the axis of Vzz; Au2's d orbitals hold 9.78 electrons, and dxy + dx²−y² − (dxz + dyz)/2 − dz² is −0.01, with z along the axis of Vzz; Au3's d orbitals hold 9.71 electrons, and dxy + dx²−y² − (dxz + dyz)/2 − dz² is −0.08, with z along the axis of Vzz. These counts move charge from anions to cations, so they compare only between sites with like neighbours, and to about 0.03 electron. A positive imbalance makes Vzz more positive, but uneven p orbitals, which aren't counted, often outweigh it.", "The isomer shift is against a source in Pt, from the density at the nucleus by a straight line that is fitted to the measured shifts of 12 sites. It misses those by nearly a fifth of their range, so the shift isn't given as a value.", "The remaining notes are on the crystal's structure and ground state.", "The crystal's relaxation began in space group C2/m with 11 atoms in the primitive cell, and ended within 0.03 Å of the higher symmetry of space group Immm."]}, "run_times": {"this_property": ["r²SCAN single point with electric field gradients (11 atoms, 1,125 k-points): 24 s on 16 vCPUs (Intel Xeon).", "r²SCAN single point with electric field gradients on a coarser k-mesh as a check (11 atoms, 480 k-points): 58 s on 4 vCPUs (Intel Xeon).", "r²SCAN single point (11 atoms, 480 k-points): 17 s on 16 vCPUs (AMD EPYC).", "Together these used 15 vCPU-minutes."]}}